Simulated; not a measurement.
{"formula": "AgBr", "space_group": "Fm-3m", "property": "sound speeds, the Debye temperature, and rough estimates of the thermal conductivity", "method": {"name": "Christoffel's equation for sound, starting from the crystal as relaxed in r²SCAN+D3", "program": "dft", "run_in": "r²SCAN+D3", "by_quantity": ["Debye temperature, longitudinal speed of sound, transverse speed of sound: r²SCAN+D3, from the elastic constants"], "in_general": "The elastic constants, from strained cells in the ground state's own method, give the speeds and the Debye temperature. Cahill's model gives the conductivity of a glass, and Slack's formula a rough one for the crystal, with no scattering calculated and the anharmonicity guessed from Poisson's ratio. In our test on 51 measured crystals, with r²SCAN's elastic constants, Slack's was typically off by a factor of 2.6, either way. The ground state's own program gives the stresses. Our own scripts fit the elastic constants to them, and apply the published formulas."}, "structure": {"cell": {"a": 5.74}, "sites": [["Ag", "4a", 0, 0, 0], ["Br", "4b", 0.5, 0.5, 0.5]], "relaxed_in": "r²SCAN+D3", "starting_structure": "a measured one from the Crystallography Open Database"}, "values": {"longitudinal_sound_speed_of_a_polycrystal_in_km/s": 3.1, "shear_sound_speed_of_a_polycrystal_in_km/s": 1.28, "Debye_mean_of_the_sound_speeds_in_km/s": 1.41, "highest_sound_speed_in_any_direction_in_km/s": 3.37, "lowest_sound_speed_in_any_direction_in_km/s": 1.04, "acoustic_impedance_of_a_polycrystal_in_MRayl": 20.4, "Debye_temperature_from_the_elastic_constants_in_K": 147, "least_lattice_thermal_conductivity_at_300_K_by_Cahill's_model_in_W/(m_K)": 0.37, "lattice_thermal_conductivity_at_300_K_by_Slack's_formula_in_W/(m_K)": 0.8}, "notes_on_the_results": {"notes": ["Sound, from the elastic constants by the DFT code's r²SCAN+D3: in a polycrystal 3.10 km/s lengthwise and 1.28 in shear, from a bulk modulus of 48.9 GPa, a shear modulus of 10.7 GPa and a density of 6.60 g/cm³. Its acoustic impedance is 20.4 MRayl.", "The three waves' speeds in km/s are 3.37, 1.04 and 1.04 along a. Over all directions they range from 1.04 to 3.37.", "Debye temperature: 147 K, from a mean speed of 1.41 km/s, which is over the single crystal's directions and weights the slowest waves most.", "Cahill's model gives 0.37 W/(m K) at 300 K for the conductivity that its lattice would have as a glass, which is roughly the least that it could have.", "Slack's formula gives 0.77 W/(m K) at 300 K, for 2 atoms in the primitive cell and a Grüneisen parameter of 2.60, which is only guessed from Poisson's ratio, 0.40. No scattering of phonons was calculated."]}, "run_times": {"this_calculation": ["r²SCAN+D3 relaxation in a fixed cell for the elastic constants, 2 runs (2 atoms, 7×7×7 k-mesh, 1 step): 3 s each on 4 vCPUs (Intel Xeon)."]}}